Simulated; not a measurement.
{"formula": "Sr3Ca2Ir", "space_group": "C2/c", "property": "plasma frequency and Fermi velocity", "method": {"name": "r²SCAN+rVV10", "program": "The DFT code and BoltzTraP2 26.3.1", "known_error": "In our tests on 28 metals, its plasma frequencies missed the measured ones by 13% in the median and were mostly too high, most of all in the magnets Fe and FeSn, at 1.7 and 2.6 times the measured."}, "notes": ["BoltzTraP2 interpolated the bands from 2341 irreducible k-points. The sums over the Fermi surface are at 300 K, without spin–orbit coupling. The plasma frequency is Drude's, unscreened. All electrons are taken to have one mean free path λ, which isn't calculated. Correlations that make electrons heavier are left out.", "These are the figures of the magnetic order that is given, and can change much with that order."], "caution": "The crystal's structure or ground state is in some doubt; see the notes after the results.", "values": {"plasma_frequency_eV": 2.11, "rms_fermi_velocity_1e5_m_per_s": 3.41, "resistivity_times_mean_free_path_1e-16_ohm_m2": 40.0, "lowest_plasma_frequency_eV": 1.96, "highest_plasma_frequency_eV": 2.34, "resistivity_times_mean_free_path_along_best_axis_1e-16_ohm_m2": 34.1, "resistivity_times_mean_free_path_along_worst_axis_1e-16_ohm_m2": 45.4, "spin_polarisation_of_current_percent": -4}, "structure": {"cell": {"a": 12.141, "b": 9.15, "c": 9.531, "beta": 107.31}, "sites": [["Sr", "4e", 0, 0.086, 0.25], ["Sr", "8f", 0.0438, 0.3247, 0.9558], ["Ca", "8f", 0.2364, 0.4052, 0.3459], ["Ir", "4e", 0, 0.408, 0.25]], "relaxed_in": "r²SCAN+rVV10", "starting_structure": "a calculated one from the Alexandria database"}, "ground_state": {"method": "r²SCAN+rVV10", "program": "dft", "energy_above_hull_meV_per_atom": 96, "magnetic_order": "ferromagnetic", "kind_of_order_is_decided_in_this_method": false}, "notes_on_the_results": {"notes": ["The plasma frequency is 2.34 eV at 15° from a, 2.02 at 15° from the normal to the ab plane and 1.96 along b, with a root mean square of 2.11.", "The resistivity times λ is 34.1 × 10⁻¹⁶ Ω m² at 19° from a, 42.3 at 19° from the normal to the ab plane and 45.4 along b, with a harmonic mean of 40.0.", "The mean plasma frequency is 1.46 eV for the majority spin and 1.53 eV for the minority spin, which add in squares. In these sums the two spins have 0.33 and 0.29 states per eV and atom, with root-mean-square velocities of 3.23 and 3.59 × 10⁵ m/s. With one relaxation time, the current's spin polarisation is 4%, in favour of the minority spin.", "The remaining notes are on the crystal's structure and ground state.", "The magnetic order is undecided, since no order with opposed spins was tried. DFT often gives a metal weak moments that the real one lacks, so this one's may not be real."]}, "run_times": {"this_property": ["r²SCAN+rVV10 single point with band energies, 12 runs (12 atoms, 192 k-points, spin-polarised): from 48 s (bands at 124 k-points) to 4.7 min (bands at 464 k-points) on 16 vCPUs, summing to 32 min.", "BoltzTraP2, band interpolation and Boltzmann transport, 5 runs (12 atoms, 14 bands): from 2 s (47 irreducible k-points) to 33 s (2,341 irreducible k-points) on 4 vCPUs (AMD EPYC), summing to 47 s.", "Together these used 8.7 vCPU-hours."]}}